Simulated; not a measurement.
{"subject": "Diffusion of one Ru adatom on Ni(111) under 3% of biaxial compression", "series": ["Adatoms on Ni(111) under 3% of biaxial compression, in which the adatom changes", "Ru adatoms on Ni(111), under strain, in which the biaxial strain changes"], "substrate": "The cell has Ni₆₄ and one adatom, in 9.75 × 9.75 Å at 60°, and is 22.0 Å high. It was cut from the fcc crystal (a = 3.554 Å in RPBE), with close-packed rows along x, and its lowest 32 atoms are held. In RPBE the slab's moments of over 0.3 μB are all parallel. The clean slab was relaxed in each semilocal method, also from one random shake, which found nothing lower by over 0.02 eV. No other reconstruction was tried, whatever the real face does.", "method": {"RPBE": "Plane-wave PAW in the DFT code, with a cutoff of 420 eV (the middle of a smooth one), 3 × 3 k-points centred on Γ, Gaussian smearing of 0.15 eV extrapolated to zero, and a dipole correction. Spin is collinear, with a free moment. Each site and saddle is converged to 0.03 eV/Å on DFT's own forces, and each saddle's DFT curvature along its path is negative or nearly zero, unless a doubt says otherwise. Forces had an SCF tolerance of 1e-6 eV an atom, which is looser than the default. Each energy had the default, and the program's search for lower electronic states. In a magnetic slab that search keeps the order of the slab's moments.", "r²SCAN+rVV10": "Converged in the same way at its own lattice constant (-2.5%), with a cutoff of 510 eV. Its points began at RPBE's, and it had no search of its own for other sites or paths.", "search": "The learned potential PET-OMat-S v1.0.0, corrected to this case's 9 RPBE points, proposed the structures. From 6 unlike places it found 2 sites and traced 1 path between sites, and 4 exchanges with one surface atom, of which DFT followed the lowest if it came within about 0.6 eV of the hops. Every energy here is DFT's, but which sites a saddle joins, and the stability of each point in other directions, rest on that corrected potential. An exchange that DFT didn't follow can still end far below the adatom's lowest site.", "left_out": "The energies have no zero-point or thermal part, and no spin–orbit coupling. The cell is neutral, and the surface has no defects but those named."}, "known_errors": ["No measurement on a strained, capped, alloyed or partly covered metal was compared. Against 87 measured barriers on flat faces, mostly of metals, r²SCAN+rVV10's median error is 26% (0.08 eV), more often too high than too low, which misses our mark of 20%. Between cases that share an adatom or a substrate and differ by over 0.1 eV, it has the right order in 169 of 186 pairs, with a mean error of 47% of the mean difference. The measurements have errors too, and those of different laboratories sometimes differ severalfold. On the 67 that all three have, the median errors are 25% in r²SCAN+rVV10, 26% in PBEsol and 19% in RPBE.", "Against 26 measured adsorption energies of metal atoms, nearly all on metals, r²SCAN+rVV10's median error is 26% (0.53 eV; always guessing the measured median gives 15%), and it binds too strongly in 21. That misses our mark of 10%.", "A harder search from other starts, begun on another potential, was made for 24 random cases of this sort. It changed none of 31 barriers by over 0.03 eV, and 2 more had a value in only one of the searches. Rearranged structures are only met by chance, and it met one over 0.1 eV below the usual search's lowest in 1 of those cases. In one its lowest site was 1.6 eV (20%) higher.", "In 15 random cases on flat metals, two more layers with a finer k-mesh and more vacuum changed barriers by a mean of 0.01 eV (2% of their mean size) and at most 0.03 eV, and adsorption energies by a mean of 0.04 eV (1% or less of their mean size) and at most 0.14 eV. In 1 case the larger cell gave no barrier. In one more the two cells' lowest sites were unlike structures, 2.8 eV apart.", "In 11 random cases on flat metals, a wider cell changed barriers by a mean of 0.01 eV (3% of their mean size) and at most 0.07 eV, and adsorption energies by a mean of 0.04 eV (1% of their mean size) and at most 0.11 eV. In one more the two cells' lowest sites were unlike structures, 1.1 eV apart."], "meanings": "An adsorption energy is from the clean slab and the free atom, and is negative where the atom binds. A barrier for hopping is the highest saddle on the lowest route that was found from the adatom's lowest site to a copy of it, less that site's energy. A structure counts as rearranged, and not as a site, if an atom of the slab has left its place, or if the adatom lies over 2 Å below where it would touch the slab from above (by covalent radii).", "energies_eV": {"barrier for hopping, in the easiest direction": {"RPBE": 0.037, "r²SCAN+rVV10": 0.042}, "adsorption energy": {"RPBE": -3.904, "r²SCAN+rVV10": -4.514}}, "rates_per_second": {"about": "At 25, 100, 250 and 400 °C, for crossing one copy of that saddle from the site that its barrier counts from, by transition-state theory with no tunnelling or recrossing. Every method takes RPBE's prefactors, which treat the adatom alone, on a held slab, as a quantum harmonic oscillator. The prefactors haven't been checked against measurements, and an error of 0.1 eV in a barrier changes a rate 49-fold at 25 °C and 5.6-fold at 400 °C.", "hopping, in the easiest direction": {"prefactor": "2.0e12, 2.0e12, 2.0e12, 2.0e12 (from vibrations of 2.5, 2.5 and 5.7 THz at the site, and 3.2 and 5.7 THz across the saddle)", "RPBE": "4.7e11, 6.3e11, 8.7e11, 1.0e12", "r²SCAN+rVV10": "3.9e11, 5.4e11, 7.8e11, 9.6e11"}}, "routes_in_RPBE": {"barrier for hopping, in the easiest direction": "Routes of this height span the whole plane. On the corrected potential one of them has 2 moves, of 1.4 and 1.4 Å, and advances by (2.4, 0.0) Å."}, "sites_and_saddles_in_RPBE": {"lowest site": {"place": "an hcp hollow (above an atom of the second layer)", "nearest_neighbours_A": "3 Ni at 2.35", "height_over_the_clean_slab's_outermost_atom_A": 1.86, "most_displaced_atom_of_the_slab": "Ni, by 0.06 Å", "adatom's_Bader_charge_e": 0.09, "adatom's_Hirshfeld_moment_muB_along_the_top_layer's": 2.48, "change_in_the_work_function_eV": -0.66, "atoms_around_the_adatom_A": "Ru 0.00 0.00 0.00; Ni -1.26 0.73 -1.84; Ni 0.01 -1.47 -1.84; Ni 1.28 0.73 -1.84; Ni -2.43 -1.41 -1.82; Ni 0.01 2.81 -1.82; Ni 2.45 -1.41 -1.82; Ni 0.01 0.00 -3.94; Ni -3.66 0.70 -1.86; Ni -2.43 2.82 -1.86; Ni -1.21 -3.53 -1.86; Ni 2.46 2.82 -1.86; Ni 1.24 -3.53 -1.86; Ni 3.68 0.70 -1.86"}, "saddle of the hop": {"energy_over_the_lowest_site_eV": 0.037, "place": "a bridge", "nearest_neighbours_A": "2 Ni at 2.31, 1 Ni at 2.59, 1 Ni at 2.75", "height_over_the_clean_slab's_outermost_atom_A": 1.85, "most_displaced_atom_of_the_slab": "Ni, by 0.17 Å", "adatom's_Bader_charge_e": 0.09, "adatom's_Hirshfeld_moment_muB_along_the_top_layer's": 2.46, "change_in_the_work_function_eV": -0.64, "adatom's_rough_share_of_the_motion_along_the_path": 0.95, "atoms_around_the_adatom_A": "Ru 0.00 0.00 0.00; Ni 0.74 -1.08 -1.91; Ni -0.57 1.18 -1.91; Ni -1.71 -0.99 -1.68; Ni 1.88 1.08 -1.69; Ni -0.53 -3.14 -1.83; Ni -2.98 1.11 -1.83; Ni 0.70 3.24 -1.84; Ni 3.15 -1.01 -1.84; Ni 0.70 0.41 -3.93; Ni 1.93 -3.13 -1.86; Ni -1.75 3.24 -1.86"}, "other site 1": {"energy_over_the_lowest_site_eV": 0.009, "place": "an fcc hollow (above no atom of the second layer)", "nearest_neighbours_A": "3 Ni at 2.35", "height_over_the_clean_slab's_outermost_atom_A": 1.88, "most_displaced_atom_of_the_slab": "Ni, by 0.06 Å", "adatom's_Bader_charge_e": 0.1, "adatom's_Hirshfeld_moment_muB_along_the_top_layer's": 2.47, "change_in_the_work_function_eV": -0.66, "atoms_around_the_adatom_A": "Ru 0.00 0.00 0.00; Ni 1.26 -0.73 -1.85; Ni 0.00 1.46 -1.85; Ni -1.26 -0.73 -1.85; Ni 0.00 -2.82 -1.84; Ni 2.44 1.41 -1.84; Ni -2.44 1.41 -1.84; Ni -3.66 -0.71 -1.88; Ni 2.44 -2.82 -1.88; Ni -2.44 -2.82 -1.88; Ni 3.66 -0.71 -1.88; Ni 1.22 3.53 -1.88; Ni -1.22 3.53 -1.88; Ni 0.00 -1.41 -3.94; Ni 1.22 0.70 -3.94; Ni -1.22 0.70 -3.94"}}, "clean_surface": {"work_function_eV": {"RPBE": 4.99, "r²SCAN+rVV10": 5.09}, "top_layer's_d_band_centre_from_the_Fermi_level_eV": {"RPBE": {"Ni": -1.49}}, "largest_Hirshfeld_moment_of_an_atom_muB": {"RPBE": 0.68, "r²SCAN+rVV10": 0.79}}, "free_atom": {"moment_muB": {"RPBE": 4.0, "r²SCAN+rVV10": 4.0}}, "run_times": ["r²SCAN+rVV10 relaxation of a bulk metal in the DFT code (1 atoms): 9 s on 8 vCPUs (AMD EPYC).", "r²SCAN+rVV10 relaxation of a clean slab (64 atoms): 324 s on 16 vCPUs (AMD EPYC).", "RPBE relaxation of a bulk metal in the DFT code (1 atoms): 8 s on 8 vCPUs (AMD EPYC).", "RPBE relaxation of a clean slab, 2 runs (64 atoms): 49 to 892 s each on 16 vCPUs (Intel Xeon 6975P-C).", "search for sites and paths on the learned potential PET-OMat-S v1.0.0 (65 atoms): 147 s on 8 vCPUs (AMD EPYC).", "RPBE single points that steer the search in the DFT code, 3 runs (65 atoms): 12 to 19 s each on one H100.", "search for sites and paths on the learned potential PET-OMat-S v1.0.0, corrected to the DFT points so far, 3 runs (65 atoms): 51 to 140 s each on 8 vCPUs (AMD EPYC, Intel Xeon).", "RPBE points that settle a minimum, and its search for lower states, in the DFT code, 2 runs (65 atoms): 27 to 31 s each on one H100.", "RPBE points that settle a saddle, and its search for lower states, in the DFT code (65 atoms): 47 s on one H100.", "RPBE single point of a clean slab, with the search for lower states, in the DFT code (64 atoms): 245 s on 16 vCPUs (AMD EPYC 9755).", "RPBE states of a free atom in the DFT code (1 atoms): 16 s on 8 vCPUs (AMD EPYC).", "RPBE single points for the adatom's vibrations in the DFT code, 2 runs (65 atoms): 23 to 27 s each on one H100.", "r²SCAN+rVV10 single point of a clean slab, with the search for lower states, in the DFT code (64 atoms): 583 s on 16 vCPUs (AMD EPYC 9755).", "r²SCAN+rVV10 states of a free atom in the DFT code (1 atoms): 43 s on 8 vCPUs (AMD EPYC).", "r²SCAN+rVV10 points that settle a minimum, and its search for lower states, in the DFT code, 2 runs (65 atoms): 32 to 42 s each on one H100.", "r²SCAN+rVV10 points that settle a saddle, and its search for lower states, in the DFT code (65 atoms): 40 s on one H100."]}